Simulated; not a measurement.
{"fragment": "cyclo[CH2CH2CH2CH2CH]", "formula": "C5H9", "face": "Ir(100)", "about": "Part of a network of reactions for the thermal atomic layer deposition of Ir on itself. The slab was cut from the crystal at rev-vdW-DF2's lattice (a = 3.859 Å), and is 7.7 Å thick, with its lowest 60% of atoms held. In rev-vdW-DF2 its surface energy is 22% above that of the lowest face that was tried, (111). In rev-vdW-DF2's tests of this slab with Cl, CO and an adatom, a finer k-mesh than the energies' moved an energy of adsorption by up to 0.009 eV (0.5%), a wider cell (where the site was the same) by 0.02 eV (0.9%), and more held layers by 0.06 eV (3.3%), where the percentages are of those energies' mean size. This face is as it was cut. A real clean Ir(100) takes on a denser, nearly hexagonal top layer, which many adsorbates undo, and which wasn't calculated.", "method": "Plane-wave PAW DFT. rev-vdW-DF2 made the structures and vibrations, from starts that learned potentials proposed, and r²SCAN+rVV10, optB88-vdW and RPBE are single points on those structures. optB88-vdW is close kin to rev-vdW-DF2, so their agreement shows little, and RPBE has no dispersion, so it binds large fragments too weakly. A star marks what is adsorbed. Each fragment is alone in its cell on a clean face, where a film that grows is crowded and rough. Energies are electronic, with no zero-point energy unless they say so. The slab is Ir80, with its lowest 48 atoms held, in a cell of 1.19 nm² by 25 Å, with a dipole correction. Its k-mesh is 2×2 shifted for structures and 3×3 shifted for energies, which are extrapolated from a Gaussian smearing of 0.2 eV. Each energy had a search for lower electronic states. rev-vdW-DF2's also tested for a magnet, and the other methods have spin only where it found one. Free molecules and solids were relaxed in rev-vdW-DF2 too, in cells and meshes of their own, and each method has one cutoff for them and the slab. Atoms count as bonded within 1.22 times the sum of their covalent radii plus 0.1 Å, and hollows of different stacking aren't told apart. Wavenumbers are with the slab held still, so by the reduced mass the stretch of a bond to one of its atoms is too low, by up to about half where that atom is much the lighter.", "search": "The learned potential PET-MAD relaxed 112 starts, which were made by docking it at random sites. It then tried 96 changes to the lowest. Another learned potential relaxed 144 more starts. DFT relaxed 5 of the proposed structures.", "known_errors": ["Against 9 binding energies of H, O and small molecules on Ru, Rh and Ir, derived from measurements, the mean absolute error was 0.33 eV (29% of the mean size) in rev-vdW-DF2, 0.49 (43%) in r²SCAN+rVV10, 0.33 (29%) in optB88-vdW and 0.29 (25%) in RPBE. In rev-vdW-DF2, all of them were too strong. RPBE's error is mostly that of NH₃ and two alkanes, which it binds too weakly or not at all. In rev-vdW-DF2, 7 differences between them of over 0.2 eV (0.61 on average) were 25% off, and 100% had the right sign. So rev-vdW-DF2 missed our pass mark (0.2 eV and 25%, with differences under 50% off and 85% right in sign). Trends between faces are barely tested. No measured case had a halogen, a precursor or a large ligand, or was on Mo or a compound.", "A random 75 early fragments were searched again, about three times as hard and from another seed. In rev-vdW-DF2 that found a state over 0.1 eV lower (3% of a mean formation energy) in 6 of them, by at most 0.8 eV. The larger ones among them had had about 50 to 65 starts on PET-MAD, where later ones have 112."], "first_starts_that_became_something_else_on_PET-MAD": {"cyclo[CH2CH2CH2CHCH]* + H*": 6}, "formation_energy_eV": {"reaction": "5 CH4(g) → cyclo[CH2CH2CH2CH2CH]* + 5.5 H2(g)", "rev-vdW-DF2": 3.0, "r²SCAN+rVV10": 3.28, "optB88-vdW": 3.02, "RPBE": 4.79, "range": "1.79 eV, 51% of their mean size (0.28 eV without RPBE)", "signs": "agree"}, "in_rev-vdW-DF2": {"bonded": "C to 1 Ir", "bonds_to_the_slab_Å": {"C1–Ir(s)": [2.12]}, "own_bonds_Å": {"C1–C3": 1.53, "C3–H5": 1.16, "C3–C6": 1.53, "C6–C9": 1.53, "C1–C12": 1.54, "C9–C12": 1.54, "C12–H13": 1.15}, "bader_charge_e": 0.04, "bader_charges_e": {"C1": -0.11, "C3": 0.02, "C6": 0.04, "C9": 0.04, "C12": 0.01}, "work_function_eV": {"clean": 5.81, "with_it": 4.92}, "d_band_centre_of_the_bonded_atoms_when_clean_eV": -2.02, "largest_move_of_a_slab_atom_Å": 0.07, "wavenumbers_cm-1": "51 69 91 111 194 224 264 433 552 624 750 826 845 860 894 907 954 979 1004 1034 1089 1132 1158 1188 1231 1239 1259 1277 1287 1306 1339 1426 1434 2258 2321 2895 2928 2943 2964 2997 3002 3005", "poses_and_their_eV_above_it_on_the_structures_mesh": [["C to 1 Ir", 0.0], ["C to 1 Ir; H to 1 Ir", 0.12], ["C to 1 Ir; H to 1 Ir", 0.15]], "structure_Å": "C1 0.00 0.00 2.18; H2 -0.83 0.64 2.53; C3 1.33 0.52 2.72; H4 1.36 1.61 2.84; H5 2.21 0.28 2.00; C6 1.62 -0.31 3.97; H7 2.68 -0.29 4.27; H8 1.03 0.10 4.81; C9 1.13 -1.70 3.58; H10 1.88 -2.19 2.93; H11 0.94 -2.37 4.43; C12 -0.14 -1.42 2.76; H13 -0.25 -2.26 1.98; H14 -1.08 -1.53 3.33; Ir(s) -0.19 0.15 0.07"}, "run_times": ["a search for a fragment's poses with the learned potential PET-MAD (94 atoms): 694 s on 16 vCPUs (Intel Xeon).", "relaxations with a learned potential, and not DFT (94 atoms): 19 s on one shared H100.", "rev-vdW-DF2 relaxation of a slab, 6 runs (80 to 94 atoms): 58 to 1,022 s each on 16 vCPUs (AMD EPYC, Intel Xeon).", "rev-vdW-DF2 single point on a slab, with a search for lower electronic states, 3 runs (80 to 94 atoms): 29 to 641 s each on 16 vCPUs (AMD EPYC).", "r²SCAN+rVV10 single point on a slab, with a search for lower electronic states, 2 runs (80 to 94 atoms): 193 to 648 s each on 16 vCPUs (AMD EPYC, Intel Xeon).", "optB88-vdW single point on a slab, with a search for lower electronic states, 2 runs (80 to 94 atoms): 49 to 83 s each on 16 vCPUs (AMD EPYC).", "RPBE single point on a slab, with a search for lower electronic states, 2 runs (80 to 94 atoms): 56 to 102 s each on 16 vCPUs (AMD EPYC, Intel Xeon).", "rev-vdW-DF2 force constants of an adsorbate by finite differences in the DFT code, 3 runs (94 atoms): 621 to 2,254 s each on 16 vCPUs (AMD EPYC, Intel Xeon)."]}